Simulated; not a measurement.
{"material": "amorphous Hf₁O₁.₇₁N₀.₁₉ on GaSb", "family": "amorphous insulators on silicon, germanium and other cubic channels", "design": {"channel": "GaSb", "host": "Hf", "guest": "Hf", "share": 0.3, "nitrogen": 0.1}, "what": "band alignment of amorphous Hf₁O₁.₇₁N₀.₁₉ and GaSb(001), as the mean of 10 stacks", "method": "A stack is periodic, with two abrupt interfaces on GaSb(001), and has no native oxide, interlayer, hydrogen or fixed charge. Both of the channel's faces end in Ga. The insulator has just enough extra anions to take the electrons of the faces' cut bonds. The insulator was melted and quenched between the faces by the learned potential PET-MAD, with every mass set to 25 u, under restraints that keep the channel whole, its back bonds free of anions, the anions apart and the film unpolarised. Then r²SCAN relaxed it for up to about eight steps at one k-point, with the channel's inner planes held, and lined up the two sides by the potentials at their atoms. The insulator's edges are medians over 6 cells of the glass alone, which PET-MAD quenched and r²SCAN relaxed. They are from PBE0 with 1/ε∞ of exact exchange, in one snapshot of PET-MAD's zero-point and 300 K vibrations. The channel's edges are HSE06's at r²SCAN's lattice, with the valence edge raised as spin–orbit coupling raises r²SCAN's. The code is our DFT code, but for the channel's lattice and spin–orbit shift and the glass's ε∞, which are VASP's. The optical permittivity is from r²SCAN in VASP.", "check_against_measurements": {"summary": "This method failed its check, against internal photoemission from one group on 12 channels and photoemission from seven groups on silicon. Between channels, a change in the insulator's conduction edge over the channel's valence edge was 0.68 eV off (root mean square), where 0.5 was allowed and predicting no change gives 0.70. A change of insulator was 0.69 eV off for electrons, against 0.64, and 0.87 for holes, against 0.92. Without silica, both were about twice as far off as predicting no change. Against internal photoemission, the conduction edges of insulators other than silica lay 0.5 eV too low on silicon, on average, and 0.5 eV too high on germanium. Barriers for holes were 0.7 eV too high on average, and Al₂O₃'s and HfO₂'s on silicon 0.9 to 2.3 eV too high. Nine of the alloy channels weren't compared, SiGe among them. The channel's gap, which the barrier for electrons subtracts, is unchecked, as are the density, the permittivity and the bonds.", "properties": {}}, "caveats": ["The potential feels no long-range field, and it sets where the ions near the interface end up, and so the interface's dipole. Melting eight pairs again in r²SCAN moved their mean barriers by up to 0.7 eV, and the standard errors leave that out.", "A stack has a gap if r²SCAN gives it over 0.3 eV at its one k-point. The others are averaged in, and the mean is unsound if they are the majority.", "By our own rule, a cell is partly crystallised if its cations' strongest Bragg peak is over half a perfect crystal's. Glassy ones have 0.15 to 0.4 of it, and some lie between.", "The hybrid's gaps of these glasses can miss those of real films by about 2 eV either way. Silica's is 9.9 eV against a measured 8.9 (Afanas'ev and Stesmans, 2000)."], "percent_of_stacks_with_a_gap": 90.0, "channel_gap_ev": 0.516, "values": {"electron_barrier_ev": 2.028, "hole_barrier_ev": 2.752, "insulator_gap_ev": 5.296, "density_g_cm3": 9.211, "optical_permittivity": 4.431}, "standard_errors_of_sampling": {"electron_barrier_ev": 0.098, "hole_barrier_ev": 0.07, "insulator_gap_ev": 0.096, "density_g_cm3": 0.117, "optical_permittivity": 0.054}, "standard_deviation_between_stacks_ev": 0.2, "with_the_glass_edges_from": {"r2scan": {"electron_barrier_ev": 1.503, "hole_barrier_ev": 2.005}, "hse06": {"electron_barrier_ev": 1.884, "hole_barrier_ev": 2.562}, "dielectric_dependent_pbe0_at_rest": {"electron_barrier_ev": 2.173, "hole_barrier_ev": 2.826}}, "partly_crystallised_but_counted_with_the_rest": {"stacks": "0 of 10", "cells_of_the_glass": "0 of 6"}, "definitions": "The barrier for holes is the channel's valence edge less the insulator's, and that for electrons is the insulator's conduction edge less the channel's. By our own rule, the glass's valence edge passes over one filled level for every 20 anions, which in oxides usually puts it 0.2 to 0.7 eV under the highest, and with nitrogen can put it further. Its conduction edge passes over up to as many empty levels that are spread over fewer than ten atoms.", "run_times": ["r²SCAN and HSE06 on the channel's crystal in our DFT code (8 atoms): 64 s on 16 vCPUs (AMD EPYC).", "melt, quench and vibrations of the glass with PET-MAD, 6 runs (99 atoms): 1,754 to 2,446 s each on 4 vCPUs (AMD EPYC).", "r²SCAN relaxation of the glass in our DFT code, 6 runs (99 atoms): 129 to 827 s each on 16 vCPUs (AMD EPYC, Intel Xeon).", "levels of the glass in our DFT code, once with HSE06 and twice with dielectric-dependent PBE0, 6 runs (99 atoms): 423 to 873 s each on 16 vCPUs (AMD EPYC, Intel Xeon).", "melt and quench of the insulator on the channel with PET-MAD, 10 runs (253 atoms): 480 to 1,538 s each on 16 vCPUs (AMD EPYC, Intel Xeon).", "r²SCAN relaxation of the stack in our DFT code, 10 runs (253 atoms): 360 to 1,052 s each on 16 vCPUs (AMD EPYC, Intel Xeon)."]}